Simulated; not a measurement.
{"title": "Co-reactant's ligand exchange, on α-cristobalite SiO₂(101) with 4.9 single silanols per nm²: first SiCl₄ binds at O–H and loses Cl as HCl; and in this step H₂ replaces the grafted group's Cl with H, releasing HCl", "sort": "co-reactant's ligand exchange", "process": "Steps of this sort occur in a co-reactant's half-cycle of atomic layer deposition. These molecules and this surface are one of many combinations that were calculated for comparison, and need not be a working process.", "equation": "O–SiCl₃* + H₂ → O–SiHCl₂* + HCl", "notation": "A star marks what is bound to the surface. The atoms before a grafted atom count the surface's hydrogens that its ligands have taken, and it may be bonded to more.", "surface": "α-cristobalite SiO₂(101) with 4.9 single silanols per nm², carrying the product of O–H* + SiCl₄ → O–SiCl₃* + HCl. Its Si atom is bonded to one O of the face's own", "molecules": ["SiCl₄, silicon tetrachloride", "H₂, hydrogen", "HCl, hydrogen chloride"], "series": [{"series": "on α-cristobalite SiO₂(101) with 4.9 single silanols per nm²: first MCl₄ binds at O–H and loses Cl as HCl; and in this step H₂ replaces the grafted group's Cl with H, releasing HCl", "what_changes": "the central atom M", "here": "Si"}, {"series": "on α-cristobalite SiO₂(101) with 4.9 single silanols per nm²: first SiL₄ binds at O–H and loses L as HL; and in this step H₂ replaces the grafted group's L with H, releasing HL", "what_changes": "the ligand L", "here": "Cl"}, {"series": "on α-cristobalite SiO₂(101) with 4.9 single silanols per nm²: first a precursor of Si binds at O–H and loses Cl as HCl; and in this step H₂ replaces the grafted group's Cl with H, releasing HCl", "what_changes": "the rest of the precursor", "here": "SiCl₄"}, {"series": "on α-cristobalite SiO₂(101) with 4.9 single silanols per nm²: first SiCl₄ binds at O–H and loses Cl as HCl; and in this step HY replaces the grafted group's Cl with Y, releasing HCl", "what_changes": "the molecule HY", "here": "H₂"}], "method": {"slab": "The slab was cut from the bulk crystal, with two sheets of tetrahedra. Its lowest layers are held at the bulk's places, and their cut bonds are capped with H. Its top was annealed with the learned potential PET-MAD-S 1.6, and r²SCAN+rVV10 then chose among several forms. The cell has r²SCAN+rVV10's own lattice constants. For this record DFT relaxed all but the 40 held atoms of the slab's 115 (Si₃₃H₁₅O₆₄Cl₃), in a periodic cell of 12.86 by 12.86 Å at 99° (1.63 nm²) that is 27.5 Å high. Any DFT that went into making the slab beforehand, as for its lattice constants, was done in our DFT code, another plane-wave PAW code.", "dft": "Plane-wave PAW DFT in VASP 6.6.1, with a cutoff of 500 eV, the Γ point alone, Gaussian smearing of 0.01 eV and a dipole correction. Each gas is one molecule in a box, at the same cutoff. The PAW datasets are VASP's Cl_h, H_GW, O_GW_new and Si, whose projectors are applied in real space on slabs. Structures were converged on r²SCAN+rVV10's own forces, to 0.03 eV/Å unless a doubt says otherwise, by our optimiser, in which a learned potential only chooses the next point. Each energy is then a single point from a fresh start, with its total moment held at a whole number. Where a closed shell on a slab had orbitals that polarise easily, or a narrow gap, a start with opposed moments was tried too, and a triplet if that won, if the gap was narrow or, in r²SCAN+rVV10, if one atom had filled and empty levels close together. A molecule with a small gap was tried at other total moments. Other methods began from r²SCAN+rVV10's moments, and on a slab kept an open shell's total. The lowest state is given, and that search can miss a lower one. The values in HSE06-D3(BJ), rev-vdW-DF2 and RPBE are such single points on r²SCAN+rVV10's structures, and not those methods' own minima or saddles. RPBE has no dispersion term, so can put a state that dispersion binds, as it does a large adsorbed molecule, far too high. Short launches in RPBE start each run, seed its spins, and print the charges of r²SCAN+rVV10's orbitals, which they then hold still. Their energies and forces, of which VASP can warn, aren't used.", "search": "Paths were searched with the potential PET-MAD (PET-MAD-S 1.6, learned from r²SCAN without spin), with D3(BJ) added. From 3 choices of reacting atoms it relaxed 281 poses with the bonds half made, tried to climb from 34 of them to saddles, and drove the bonds from 20 other starts, and found 54 paths, repeats included. A second learned potential made 169 further searches for saddles and relaxed 200 poses of the adsorbed gas. The path that is given began as the second potential's proposal. 9 of the lowest paths were then tried in DFT. The record gives one that runs downhill from the gas if there is one, and otherwise the lowest, preferring those without side reactions. Each saddle has a negative curvature in DFT, and was followed down on both sides. A lower path, or another reaction altogether, may exist. Any barrier between the gas and the path's start wasn't searched for in DFT.", "clusters": "A value “on a cluster” is the slab's in HSE06-D3(BJ), plus the named method's less HSE06-D3(BJ)'s on H3Cl3OSi, which is cut from each structure around the reacting atoms, with H on its 1 cut bonds. A gas is its own cluster. Those runs are PySCF's, all-electron and scalar-relativistic (X2C), with density fitting and no counterpoise correction. The functionals are in x2c-TZVPPall with added diffuse functions, and the VV10 and rVV10 terms are evaluated on densities that were converged without them. CCSD(T) is on restricted Hartree–Fock orbitals in x2c-TZVPPall, with a frozen core, and without the empty natural orbitals that MP2 and HSE06 hardly fill. MP2 adds those orbitals and the step to x2c-QZVPPall with diffuse functions, without extrapolating. Whatever the cluster leaves out, such as most of a molecule's binding by dispersion, stays the hybrid's. As a test of the cut, the change from r²SCAN+rVV10 to HSE06-D3(BJ) in the barrier differs by 0.01 eV between cluster and slab, or 1% of that value. In six other cases, ωB97M-V's values on a cluster lay a mean 0.07 eV (6%) from its values on the whole slab in our DFT code, mostly binding more, and 0.19 eV (25%) for one adsorption.", "zero_point_terms": "They are harmonic, from the vibrations of 7 atoms at and around the reacting bonds, with all the others held. Each is for r²SCAN+rVV10's own states, and needn't suit a method whose value is between others. DFT's are from central differences of 0.03 Å, which soften the turning of an X–H, so that a free H₂'s or HF's reads up to about 200i cm⁻¹. "}, "known_errors": ["This sort of step missed our check against measurements. Against 4 measured apparent activation energies, of silanes with silica's OH and of water with Al–CH₃, with zero-point terms added, r²SCAN+rVV10 was off by 0.27 eV on average (31% of their mean size), and too low in 2. On the same structures the error was 0.26 eV (30%) in HSE06-D3(BJ), 0.28 eV (33%) in rev-vdW-DF2, 0.48 eV (56%) in RPBE. Of 5 differences over 0.3 eV between those cases, r²SCAN+rVV10 had the right sign in 3, and was off by 0.45 eV (55%) on average. One reference was measured in supercritical CO₂, and one is our slope through two measured rates. No barrier of a metal precursor, or on a nitride, was checked. As a rough test of energies, one molecule's ligand exchanges in r²SCAN+rVV10 released this share of a whole cycle's measured heat, which includes the film's condensation: 72% for Al₂O₃. These checks, and any counts of repeated searches, are from calculations in our DFT code, another code. On our DFT code's structures for 81 cases, VASP's barriers and energies differed from that code's by a mean 0.016 eV in r²SCAN+rVV10 (1.4% of their mean size), by 0.009 eV or less in HSE06-D3(BJ) and RPBE (under 1%), and by 0.031 eV in rev-vdW-DF2 (3%). In the 38 quickest of 64 cases that were repeated whole, r²SCAN+rVV10's values differed by a median 0.013 eV (1%). But three of those searches ended with another path or site, and had values up to fourfold, or 1.5 eV, apart.", "In 97 random steps of this kind, searched with one potential, a second search with twice the tries found a path more than 0.1 eV lower, or one with no barrier, in 16, where barriers averaged 0.9 eV. Three slower ones hadn't ended, and neither search can find a mechanism that wasn't among its routes.", "In our DFT code, a finer k-mesh moved barriers and reaction energies by under 0.01 eV on average (under 1%), and by 0.17 eV at most.", "Energies are electronic ones, extrapolated to no smearing, with no zero-point, thermal or entropy terms and no spin–orbit coupling. They hold for this slab and coverage, and the slab's size wasn't varied for this case."], "reacting_bonds": {"site_and_mechanism": "at the grafted Si, with the molecule's hydrogen going straight to the Cl", "bonds_to_form": ["H117–Cl113", "Si112–H116"], "bonds_to_break": ["H116–H117", "Si112–Cl113"]}, "outcome": "One saddle was found on the path.", "values": [{"quantity": "barrier", "definition": "The energy of the saddle less that of the adsorbed complex. The path itself starts 0.07 eV above the latter, and no barrier between those two was calculated.", "eV": {"r²SCAN+rVV10": 2.2, "CCSD(T) on a cluster": 2.47, "HSE06-D3(BJ)": 2.21, "rev-vdW-DF2": 2.16, "RPBE": 2.24, "ωB97M-V on a cluster": 2.39}, "agreement": "The slab's 3 methods with dispersion span 0.05 eV, or 2% of r²SCAN+rVV10's value.", "zero_point_term_to_add_eV": {"r²SCAN+rVV10": 0.07}}, {"quantity": "saddle's energy from the gas", "definition": "The energy of the saddle less that of the reactants apart. It's negative where the saddle lies below the gas's level.", "eV": {"r²SCAN+rVV10": 2.13, "CCSD(T) on a cluster": 2.4, "HSE06-D3(BJ)": 2.12, "rev-vdW-DF2": 2.09, "RPBE": 2.31, "ωB97M-V on a cluster": 2.31}, "agreement": "The slab's 3 methods with dispersion agree on the sign, and span 0.04 eV, or 2% of r²SCAN+rVV10's value. RPBE, without dispersion, has the same sign as r²SCAN+rVV10.", "zero_point_term_to_add_eV": {"r²SCAN+rVV10": 0.11}}, {"quantity": "reverse barrier", "definition": "The energy of the saddle less that of the path's end.", "eV": {"r²SCAN+rVV10": 1.43, "CCSD(T) on a cluster": 1.77, "HSE06-D3(BJ)": 1.54, "rev-vdW-DF2": 1.4, "RPBE": 1.61, "ωB97M-V on a cluster": 1.66}, "agreement": "The slab's 3 methods with dispersion span 0.14 eV, or 10% of r²SCAN+rVV10's value.", "zero_point_term_to_add_eV": {"r²SCAN+rVV10": -0.03}}, {"quantity": "largest rise", "definition": "Each method's own largest rise from one state to a later one, between the reactants and the products, among the states that it calculated. In r²SCAN+rVV10 it's from the adsorbed complex to the saddle.", "eV": {"r²SCAN+rVV10": 2.2, "CCSD(T) on a cluster": 2.47, "HSE06-D3(BJ)": 2.21, "rev-vdW-DF2": 2.16, "RPBE": 2.31, "ωB97M-V on a cluster": 2.39}, "agreement": "The slab's 3 methods with dispersion span 0.05 eV, or 2% of r²SCAN+rVV10's value.", "zero_point_term_to_add_eV": {"r²SCAN+rVV10": 0.07}}, {"quantity": "adsorption energy", "definition": "The energy of the adsorbed complex less that of the reactants apart. It's negative where the gas binds, before it reacts. Only places near the reacting sites were searched.", "eV": {"r²SCAN+rVV10": -0.07, "CCSD(T) on a cluster": -0.08, "HSE06-D3(BJ)": -0.09, "rev-vdW-DF2": -0.07, "RPBE": 0.07, "ωB97M-V on a cluster": -0.08}, "agreement": "The slab's 3 methods with dispersion agree on the sign, and span 0.02 eV. RPBE, without dispersion, has the opposite sign to r²SCAN+rVV10.", "zero_point_term_to_add_eV": {"r²SCAN+rVV10": 0.04}}, {"quantity": "reaction energy", "definition": "The energy of the products apart less that of the reactants apart. It's negative where the step releases energy. The surface after was relaxed from this path's end, and may not be in its lowest form.", "eV": {"r²SCAN+rVV10": 0.95, "CCSD(T) on a cluster": 0.85, "HSE06-D3(BJ)": 0.84, "rev-vdW-DF2": 0.92, "RPBE": 0.63, "ωB97M-V on a cluster": 0.86}, "agreement": "The slab's 3 methods with dispersion agree on the sign, and span 0.11 eV, or 12% of r²SCAN+rVV10's value. RPBE, without dispersion, has the same sign as r²SCAN+rVV10.", "zero_point_term_to_add_eV": {"r²SCAN+rVV10": 0.1}}, {"quantity": "reaction energy to the lowest product found", "definition": "The same equation's energy, to the lowest product of a separate search over sites and conformers, which a learned potential proposed and DFT relaxed. No path to that product was calculated. This case's series take this value. Its route or site, before it relaxed: at the grafted Si, with the molecule's hydrogen going straight to the Cl. In it Si112 is bonded to H116, O98, Cl115 and Cl113; H116 is bonded to Si112.", "eV": {"r²SCAN+rVV10": 0.87, "HSE06-D3(BJ)": 0.79, "rev-vdW-DF2": 0.82, "RPBE": 0.59}, "agreement": "The slab's 3 methods with dispersion agree on the sign, and span 0.08 eV, or 9% of r²SCAN+rVV10's value. RPBE, without dispersion, has the same sign as r²SCAN+rVV10."}, {"quantity": "reaction energy before anything leaves", "definition": "The energy of the path's end less that of the reactants apart.", "eV": {"r²SCAN+rVV10": 0.71, "CCSD(T) on a cluster": 0.63, "HSE06-D3(BJ)": 0.59, "rev-vdW-DF2": 0.69, "RPBE": 0.7, "ωB97M-V on a cluster": 0.65}, "agreement": "The slab's 3 methods with dispersion agree on the sign, and span 0.12 eV, or 17% of r²SCAN+rVV10's value. RPBE, without dispersion, has the same sign as r²SCAN+rVV10.", "zero_point_term_to_add_eV": {"r²SCAN+rVV10": 0.14}}, {"quantity": "desorption energy of what leaves", "definition": "The energy of the products apart less that of the path's end. It includes the surface's relaxation afterwards, and no barrier to it was searched for.", "eV": {"r²SCAN+rVV10": 0.25, "CCSD(T) on a cluster": 0.22, "HSE06-D3(BJ)": 0.25, "rev-vdW-DF2": 0.23, "RPBE": -0.07, "ωB97M-V on a cluster": 0.21}, "agreement": "The slab's 3 methods with dispersion agree on the sign, and span 0.02 eV, or 8% of r²SCAN+rVV10's value. RPBE, without dispersion, has the opposite sign to r²SCAN+rVV10.", "zero_point_term_to_add_eV": {"r²SCAN+rVV10": -0.04}}], "rate_constants": {"about": "log₁₀ of rates in s⁻¹ over one saddle at one site, by harmonic transition-state theory. Each takes its method's energies, and r²SCAN+rVV10's quantum vibrations of the atoms that the zero-point terms cover, with those under 50 cm⁻¹ raised to that. The spread is that of the methods with dispersion. It isn't the whole error, since tunnelling, other paths, anharmonic motion and the other atoms' entropy are left out. None is given where a barrier is too low for the theory, or from a molecule that the method binds by under 3kT. They haven't been checked against measurements, and aren't rates of growth or etching.", "tables": [{"of": "From the gas over the saddle. It's for a free site and an ideal gas at 1 Torr, and holds while adsorbed molecules mostly desorb again. None is given where they would mostly fill the site.", "rates": [{"celsius": 100, "log10_per_second": {"r²SCAN+rVV10": -25.5, "CCSD(T) on a cluster": -29.1, "HSE06-D3(BJ)": -25.4, "rev-vdW-DF2": -25.0, "RPBE": -27.9, "ωB97M-V on a cluster": -27.9}, "spread_in_decades": 4.1}, {"celsius": 200, "log10_per_second": {"r²SCAN+rVV10": -19.3, "CCSD(T) on a cluster": -22.0, "HSE06-D3(BJ)": -19.2, "rev-vdW-DF2": -18.8, "RPBE": -21.1, "ωB97M-V on a cluster": -21.1}, "spread_in_decades": 3.2}, {"celsius": 300, "log10_per_second": {"r²SCAN+rVV10": -15.2, "CCSD(T) on a cluster": -17.5, "HSE06-D3(BJ)": -15.1, "rev-vdW-DF2": -14.8, "RPBE": -16.7, "ωB97M-V on a cluster": -16.7}, "spread_in_decades": 2.7}, {"celsius": 400, "log10_per_second": {"r²SCAN+rVV10": -12.3, "CCSD(T) on a cluster": -14.3, "HSE06-D3(BJ)": -12.2, "rev-vdW-DF2": -12.0, "RPBE": -13.6, "ωB97M-V on a cluster": -13.6}, "spread_in_decades": 2.3}]}, {"of": "Backwards from the path's end over the saddle. The molecule can desorb instead, so this doesn't rank gases by how readily they react.", "rates": [{"celsius": 100, "log10_per_second": {"r²SCAN+rVV10": -7.3, "CCSD(T) on a cluster": -11.9, "HSE06-D3(BJ)": -8.8, "rev-vdW-DF2": -6.9, "RPBE": null, "ωB97M-V on a cluster": -10.4}, "spread_in_decades": 5.0}, {"celsius": 200, "log10_per_second": {"r²SCAN+rVV10": -3.3, "CCSD(T) on a cluster": -6.9, "HSE06-D3(BJ)": -4.5, "rev-vdW-DF2": -3.0, "RPBE": null, "ωB97M-V on a cluster": -5.8}, "spread_in_decades": 3.9}, {"celsius": 300, "log10_per_second": {"r²SCAN+rVV10": -0.7, "CCSD(T) on a cluster": -3.7, "HSE06-D3(BJ)": -1.7, "rev-vdW-DF2": -0.5, "RPBE": null, "ωB97M-V on a cluster": -2.7}, "spread_in_decades": 3.2}, {"celsius": 400, "log10_per_second": {"r²SCAN+rVV10": 1.1, "CCSD(T) on a cluster": -1.4, "HSE06-D3(BJ)": 0.3, "rev-vdW-DF2": 1.3, "RPBE": null, "ωB97M-V on a cluster": null}}]}]}, "notes": ["HSE06-D3(BJ)'s exact exchange is on VASP's coarser grid (PRECFOCK = Fast). "], "states": {"about": "All of these are r²SCAN+rVV10's, unless a key names another method. An atom's number is its place in the cell, and a bonded neighbour is any atom within about 1.3 times the sum of the covalent radii, which at a saddle can be a mere contact. Energies count from the surface before the step, with any arriving gas far away. An imaginary wavenumber is from DFT's curvature along a direction that the optimiser's model gave, so its size is roughly a lower limit. Stiff vibrations are the harmonic ones above 1300 cm⁻¹, of the atoms around the reacting bonds alone. A slab's gap and edges are those of the whole thin slab at its k-points, surface states and underside included, so they aren't the material's own. Where a molecule has no bound empty level, its LUMO is a state of its box. The dipole is the whole cell's, and is positive where its positive end is on top. Bader's charges are from VASP's smooth valence density, in basins that critic2 found, and in tests lay up to 0.23 e from those of our DFT code (about 6% of Si's, and 10% of H's). ", "in_order": [{"state": "the surface before the step", "is": "a minimum", "lengths_Å": {"Si112–Cl113": 2.03}, "bonded_neighbours_Å": {"Si112": "O98 1.60, Cl114 2.02, Cl115 2.02, Cl113 2.03", "Cl113": "Si112 2.03"}, "bader_charges_e": {"Si112": 3.0, "Cl113": -0.72}, "gap_eV": {"r²SCAN+rVV10": 6.62, "HSE06-D3(BJ)": 7.7}, "band_edges_from_the_vacuum_eV": {"r²SCAN+rVV10": {"highest_filled": -8.24, "lowest_empty": -1.61}, "HSE06-D3(BJ)": {"highest_filled": -9.14, "lowest_empty": -1.44}}, "dipole_e_Å": -0.12}, {"state": "the arriving gas", "is": "a molecule of H₂", "lengths_Å": {"H116–H117": 0.74}, "stiff_vibrations_per_cm": [4388], "bonded_neighbours_Å": {"H116": "H117 0.74", "H117": "H116 0.74"}, "bader_charges_e": {"H116": 0.0, "H117": 0.0}, "homo_lumo_gap_eV": {"r²SCAN+rVV10": 10.86, "HSE06-D3(BJ)": 11.46}}, {"state": "the adsorbed complex", "is": "a minimum off the path, the lowest that was found with the gas whole, which may lie at another site", "energy_eV": -0.07, "lengths_Å": {"H116–H117": 0.75, "H116–Si84": 3.23, "H117–Cl115": 3.25}, "stiff_vibrations_per_cm": [4343], "bonded_neighbours_Å": {"Si84": "O79 1.62, O88 1.62, O60 1.62, O107 1.63", "Cl115": "Si112 2.02", "H116": "H117 0.75", "H117": "H116 0.75"}, "bader_charges_e": {"Si84": 3.24, "Cl115": -0.73, "H116": 0.0, "H117": 0.0, "sum over the atoms from the gas": 0.0}, "gap_eV": {"r²SCAN+rVV10": 6.65, "HSE06-D3(BJ)": 7.74}, "dipole_e_Å": -0.11}, {"state": "the path's start", "is": "a minimum", "energy_eV": 0.0, "lengths_Å": {"H117–Cl113": 3.44, "Si112–H116": 3.67, "H116–H117": 0.74, "Si112–Cl113": 2.05}}, {"state": "the saddle", "is": "a saddle", "energy_eV": 2.13, "lengths_Å": {"H117–Cl113": 1.83, "Si112–H116": 1.72, "H116–H117": 0.86, "Si112–Cl113": 2.6}, "angles_deg": {"H116–H117–Cl113": 163, "Si112–Cl113–H117": 44, "H117–H116–Si112": 81, "Cl113–Si112–H116": 73}, "imaginary_wavenumber_per_cm": 547, "stiff_vibrations_per_cm": [1437, 2827], "bonded_neighbours_Å": {"Si112": "O98 1.59, H116 1.72, H117 1.80, Cl115 2.00, Cl114 2.04, Cl113 2.60", "Cl113": "Si112 2.60", "H116": "H117 0.86, Si112 1.72", "H117": "H116 0.86, Si112 1.80"}, "bader_charges_e": {"Si112": 2.97, "Cl113": -0.64, "H116": -0.29, "H117": 0.2}, "gap_eV": {"r²SCAN+rVV10": 5.14, "HSE06-D3(BJ)": 6.15}, "dipole_e_Å": 0.11}, {"state": "the path's end", "is": "a minimum", "energy_eV": 0.71, "lengths_Å": {"H117–Cl113": 1.29, "Si112–H116": 1.48, "H116–H117": 1.84, "Si112–Cl113": 4.05}, "stiff_vibrations_per_cm": [2217, 2804], "bonded_neighbours_Å": {"Si112": "H116 1.48, O98 1.61, Cl114 2.02, Cl115 2.03", "Cl113": "H117 1.29", "H116": "Si112 1.48", "H117": "Cl113 1.29"}, "bader_charges_e": {"Si112": 2.93, "Cl113": -0.33, "H116": -0.63, "H117": 0.34}, "gap_eV": {"r²SCAN+rVV10": 6.37, "HSE06-D3(BJ)": 7.46}, "dipole_e_Å": 0.19}, {"state": "the surface after the step", "is": "a minimum", "lengths_Å": {"Si112–H116": 1.47}, "stiff_vibrations_per_cm": [2297], "bonded_neighbours_Å": {"Si112": "H116 1.47, O98 1.61, Cl114 2.03, Cl115 2.04", "H116": "Si112 1.47"}, "bader_charges_e": {"Si112": 2.92, "H116": -0.61}, "gap_eV": {"r²SCAN+rVV10": 6.6, "HSE06-D3(BJ)": 7.65}, "band_edges_from_the_vacuum_eV": {"r²SCAN+rVV10": {"highest_filled": -8.0, "lowest_empty": -1.4}, "HSE06-D3(BJ)": {"highest_filled": -8.94, "lowest_empty": -1.29}}, "dipole_e_Å": 0.06}, {"state": "the leaving gas", "is": "a molecule of HCl", "lengths_Å": {"H117–Cl113": 1.28}, "stiff_vibrations_per_cm": [2974], "bonded_neighbours_Å": {"Cl113": "H117 1.28", "H117": "Cl113 1.28"}, "bader_charges_e": {"Cl113": -0.3, "H117": 0.3}, "homo_lumo_gap_eV": {"r²SCAN+rVV10": 7.8, "HSE06-D3(BJ)": 8.31}}]}, "structures": {"about": "Positions in Å of the reacting groups and the atoms that hold them, with the vacuum along +z. The slab is periodic in its plane, so two bonded atoms may be printed a cell apart. The minima and saddles are r²SCAN+rVV10's.", "the path's start": "O98 1.36 11.25 13.77; Si112 1.14 11.13 15.35; Cl113 2.39 12.50 16.23; Cl114 1.62 9.29 16.01; Cl115 -0.76 11.61 15.83; H116 0.48 10.74 18.94; H117 0.89 11.34 19.11", "the saddle": "O98 1.27 11.18 13.82; Si112 0.70 10.96 15.29; Cl113 2.56 12.63 16.00; Cl114 -0.19 9.11 15.29; Cl115 -0.65 12.20 16.08; H116 1.68 10.16 16.46; H117 2.08 10.92 16.43", "the path's end": "O98 1.24 11.12 13.88; Si112 0.63 10.76 15.33; Cl113 3.40 13.56 16.25; Cl114 -0.02 8.85 15.41; Cl115 -0.88 12.02 15.80; H116 1.69 10.95 16.34; H117 2.70 12.48 16.33"}, "run_times": ["search for the lowest product with the learned potential PET-MAD and D3(BJ), 2 runs (117 atoms): 461 to 543 s each on 16 vCPUs (AMD EPYC, Intel Xeon).", "first guesses at the step's saddles with the learned potential PET-MAD and D3(BJ), 2 runs (117 atoms): 258 to 446 s each on 16 vCPUs (Intel Xeon).", "relaxations with a learned potential, and not DFT, 3 runs (115 to 117 atoms): 12 to 32 s each on one shared H100.", "checks of the proposed structures with the learned potential PET-MAD and D3(BJ), 3 runs (117 atoms): 29 to 149 s each on 8 vCPUs (Intel Xeon).", "search for the step's paths with the learned potential PET-MAD and D3(BJ) (117 atoms): 3,170 s on 16 vCPUs (AMD EPYC).", "searches for saddles and their ends with a learned potential, and not DFT, 3 runs (117 atoms): 43 to 129 s each on one shared H100.", "single points of a molecule or a capped cluster in HSE06-D3(BJ), ωB97M-V, r²SCAN+rVV10, in a triple-zeta basis, in PySCF, 7 runs (2 to 8 atoms): 5 to 48 s each on 8 vCPUs (Intel Xeon).", "CCSD(T) of a molecule or a capped cluster in a triple-zeta basis, with MP2 in a quadruple-zeta one, in PySCF, 7 runs (2 to 8 atoms): 5 to 52 s each on 8 vCPUs (Intel Xeon)."]}